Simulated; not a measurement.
{"formula": "K3Cu2FeCl9", "space_group": "P-3m1", "property": "band gap", "method": {"name": "HSE06, without phonons or spin–orbit coupling", "program": "dft", "known_error": "In our tests HSE06 and r²SCAN disagreed on which magnets are half-metals, as on Co₂MnSi and Co₂FeSi, and we have no test of one spin's gap against measurement."}, "notes": ["HSE06 exaggerates a metal's splitting of the spins, and can make a half-metal of one that really has no such gap, or no moments.", "The calculation keeps the crystal's symmetry, so it could miss a gap that needs orbitals or charges to order, or atoms to pair.", "The remaining notes are on the crystal's structure and ground state.", "r²SCAN binds monovalent Cu in halides too weakly against divalent Cu and the metal, by 0.3 to 0.5 eV for each Cu atom in our tests against measurement. So it makes the real CuCl, CuBr and CuI unstable, and halides with less Cu too stable.", "r²SCAN+U can choose the wrong magnetic order, or give one to a crystal that really has none."], "caution": "The crystal's structure or ground state is in some doubt; see the notes after the results.", "values": {"band_gap_eV": 0.0, "sizes_of_the_largest_moments_within_atomic_spheres_μB": {"Fe": 4.07, "Cu": 0.27}}, "structure": {"cell": {"a": 6.878, "c": 8.438}, "sites": [["K", "1a", 0, 0, 0], ["K", "2d", "1/3", "2/3", 0.3229], ["Cu", "2d", "1/3", "2/3", 0.8459], ["Fe", "1b", 0, 0, 0.5], ["Cl", "3e", 0.5, 0, 0], ["Cl", "6i", 0.1651, 0.8349, 0.664]], "relaxed_in": "r²SCAN+U (U = 2.5 eV on Fe)", "starting_structure": "a calculated one from the Alexandria database"}, "ground_state": {"method": "r²SCAN+U", "program": "dft", "energy_above_hull_meV_per_atom": 35, "band_gap_eV": 0.0, "magnetic_order": "ferromagnetic"}, "notes_on_the_results": {"notes": ["The valence and conduction bands overlap, by at least 0.62 eV.", "It is a half-metal in HSE06: the minority spin has a gap of 1.76 eV, with the Fermi level about 0.9 eV above the gap's lower edge.", "In r²SCAN+U it is a half-metal too.", "The remaining notes are on the crystal's structure and ground state.", "The Fe ions lie on a symmetry axis and, by a rough count from the net moment, may have their d level partly filled, and no run started from a Jahn–Teller distortion that alternates from ion to ion. So r²SCAN+U could have missed a gap that needs such a distortion, or an order of the orbitals or charges.", "The crystal comes out as a metal with its U, which suits insulators: a U favours moments, and an order of charges or orbitals that would open a gap can be missed."]}, "run_times": {"this_property": ["HSE06 single point with band energies (15 atoms, 4×4×4 k-mesh, bands at 3 k-points, spin-polarised): 2.2 min on 16 vCPUs (Intel Xeon).", "HSE06 single point with band energies (15 atoms, 4×4×4 k-mesh, bands at 3 k-points, spin-polarised): 55 s on 32 vCPUs (Intel Xeon).", "PBEsol+U single point, 6 runs (15 atoms, 9 k-points, spin-polarised): 8 to 29 s each on 4 vCPUs (Intel Xeon), summing to 1.9 min.", "PBEsol+U search for the lowest filling of the orbitals (15 atoms, 9 k-points, spin-polarised, light settings): 14 s on 4 vCPUs (Intel Xeon).", "Together these used 73 vCPU-minutes."]}}